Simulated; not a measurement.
{"material": "amorphous SiO₂/largely crystalline HfO₂ with an oxide layer of Lu, at 3.6×10¹⁴ cations/cm²", "family": "thinner and thicker dipole layers between amorphous silica and largely crystalline hafnia", "design": {"dopant": "Lu", "codopant": null, "share": 50, "cations": 4}, "added_cations_1e14_per_cm2": {"Lu": 3.63}, "method": "Learned potentials made this structure. NEP89 quenched the two films, and PET-MAD relaxed them, and then, with every mass set to 25 u, melted the middle of the stack at 5000 K, held it at 3200 K for 4.5 ps, cooled it to 1400 K in 9 ps and then to 100 K, and relaxed it. r²SCAN at 500 eV (PAW, Γ point, dipole correction) then relaxed it for up to 12 steps, towards 0.12 eV/Å. Atoms tagged 0 stayed where the potentials put them, and those tagged 2 moved as one body. The undoped stacks' and crystalline oxides' values were calculated beforehand in the DFT code, with the same PAW files. A threshold shift is the vacuum step of a blank, which is the same stack with a layer of HfO₂, less this stack's. The blank's layer has as many cations as this one. What HSE06 adds to the blank is taken from a blank with eight. No cell was tested for whether bonds still join the silica to the hafnia.", "check_against_measurements": "At this dose the method failed its check. With La, Al and Y, mean shifts from the blank were 0.165 V off, where predicting no shift gives 0.166, though the three came out in the measured order. From the stack with no layer, which wasn't the check's zero, they were 0.05 V off. The measured values were interpolated or scaled from other doses, and the other elements and quantities are unchecked at this one. No measured shift was compared for Lu.", "limits": "There is no silicon channel, gate metal or fixed charge, and the layer was put at the interface by hand. The potentials have no explicit long-range electrostatics. PET-MAD's energies favour large dipoles more than r²SCAN's do, so it probably exaggerates differences between layers. The slab's free faces can set its gap. The melt's height is fixed by an assumed volume for each oxide, which the added thickness mostly repeats.", "note": "This is one small glass. Its step scatters from glass to glass by 0.6 to 1.2 V, depending on the layer, so only the mean of many is a prediction. A state's shares are as the DFT code divides it among the atoms, and another division would give other shares.", "zero_of_the_shifts": "The blank only adds HfO₂ to HfO₂, which should shift nothing, yet its vacuum step lies 0.21 ± 0.05 V from that of the stack with no layer, for an unknown cause. So the zero of these shifts is unsure by about that much, and those from the blank were mostly more negative than the measured ones. This layer's mean shift is negative from the blank and positive from the stack with no layer, so the calculation doesn't show which way it moves a threshold.", "threshold_shift_of_all_cells_V": {"mean": -0.047, "standard_error": 0.087, "cells": 128, "mean_from_the_stack_with_no_layer": 0.166}, "r2SCAN": {"vacuum_step_hafnia_less_silica_eV": -0.499, "slab_gap_eV": 4.313, "highest_filled_state_shares": {"O": 0.94, "Si": 0.0, "Hf": 0.05, "Lu": 0.0}, "lowest_empty_state_shares": {"O": 0.61, "Si": 0.2, "Hf": 0.14, "Lu": 0.05}, "threshold_shift_V": -0.872, "largest_force_left_eV_per_angstrom": 0.103, "dopants": {"Lu": {"effective_coordination_number": 4.98, "oxygen_bond_angstrom": 2.186, "share_of_its_oxygens_on_Si": 0.86, "share_of_its_oxygens_on_Hf": 0.45}}, "Si_O_Si_bridges": 37, "oxygens_on_one_Si": 23, "O_O_bonds": 0}, "structure_from_the_learned_potentials": {"cell_angstrom": [10.5, 10.5, 28.0], "elements": "O O O O O O O O O Si O O Si Si O Si Si Si O O O O O O O Si O O O O O Si O O O O O O O O O O Si Si Si O Si O O O Si O O O Si Si O O Si Si Si O Si O Si Si O O Si O Si Si O Hf O O O O O O O Hf Hf O O O Hf Hf O Hf O O O Hf Hf O Hf O O O Hf O O O O O O Hf O O O O Hf O O Hf O Hf Hf O O O O Hf O Hf O O O O O Hf O Hf Hf O Hf Hf O Hf O Hf O O Lu O Lu O O O Lu O O Lu", "tags": "1001000100101011101011011101100011011110001100100000001011101111101100002221211212211121211222111111121212112122211111221221121112222212212221221111111111", "positions_angstrom": [[1.444, 1.504, 10.666], [7.977, 2.748, 7.019], [0.426, 9.484, 7.601], [5.573, 6.566, 13.751], [2.584, 2.646, 5.892], [4.185, 0.449, 6.353], [9.515, 9.741, 5.415], [3.575, 9.236, 15.169], [2.039, 4.202, 7.918], [7.746, 1.691, 8.215], [1.067, 7.543, 16.973], [6.371, 1.012, 7.758], [2.497, 1.042, 9.594], [0.568, 9.525, 5.975], [6.968, 4.51, 14.709], [4.674, 6.354, 10.248], [2.798, 0.25, 15.462], [9.56, 9.828, 8.389], [5.187, 10.112, 10.847], [1.297, 8.131, 5.478], [8.634, 6.109, 10.27], [3.81, 7.811, 10.104], [8.597, 4.931, 5.778], [9.992, 9.387, 9.884], [7.687, 2.355, 9.661], [4.732, 1.239, 11.158], [0.085, 3.268, 6.39], [1.666, 5.982, 9.998], [4.249, 5.544, 11.611], [8.351, 9.051, 7.634], [9.152, 0.88, 8.219], [5.559, 10.349, 7.011], [4.001, 1.655, 9.765], [1.754, 10.497, 14.015], [2.138, 6.81, 7.653], [7.924, 9.435, 11.631], [2.803, 9.879, 9.684], [5.869, 2.406, 11.297], [10.102, 5.13, 12.304], [9.245, 4.48, 8.362], [2.243, 1.184, 8.044], [7.773, 6.522, 7.729], [10.134, 4.271, 13.701], [9.102, 6.281, 11.814], [9.147, 3.828, 6.853], [1.614, 5.299, 5.595], [7.306, 10.403, 14.997], [8.038, 7.598, 5.392], [1.598, 0.23, 5.642], [6.657, 4.666, 8.988], [1.607, 3.85, 6.4], [4.051, 5.562, 8.911], [10.165, 6.702, 6.758], [6.602, 9.758, 5.871], [6.795, 3.514, 10.348], [1.216, 6.734, 6.318], [9.73, 5.383, 14.852], [7.326, 4.238, 11.664], [4.368, 9.296, 9.657], [2.69, 1.112, 6.474], [4.507, 5.442, 13.235], [3.755, 1.268, 12.383], [9.442, 9.193, 11.436], [6.078, 7.039, 10.54], [1.095, 9.199, 13.303], [8.066, 5.465, 8.909], [1.137, 3.571, 13.818], [10.05, 7.659, 11.622], [8.619, 6.443, 6.356], [5.19, 9.317, 8.243], [2.451, 5.576, 8.666], [8.099, 9.102, 6.022], [5.557, 3.914, 20.791], [4.087, 7.414, 22.178], [2.792, 2.167, 22.553], [9.439, 6.096, 18.714], [5.234, 9.164, 22.604], [9.009, 7.585, 16.485], [3.431, 3.525, 16.994], [8.086, 3.916, 20.601], [7.435, 2.294, 18.71], [6.674, 5.664, 21.082], [1.423, 2.167, 21.078], [6.719, 10.425, 16.594], [1.598, 5.021, 16.22], [8.078, 5.28, 16.831], [1.424, 9.166, 21.076], [10.26, 5.828, 16.817], [10.485, 2.164, 22.605], [2.667, 0.262, 18.394], [3.76, 7.223, 16.861], [2.792, 9.169, 22.551], [2.79, 5.67, 22.552], [4.087, 0.414, 22.181], [8.358, 4.159, 18.514], [3.903, 0.48, 16.78], [1.885, 3.884, 18.136], [2.121, 8.331, 12.436], [1.741, 2.024, 18.902], [2.86, 1.824, 14.89], [5.011, 8.946, 16.68], [2.837, 7.416, 20.594], [4.055, 9.127, 18.471], [5.232, 5.663, 22.603], [0.563, 8.322, 14.543], [8.041, 5.667, 22.557], [10.289, 3.88, 17.766], [2.946, 3.813, 15.102], [0.307, 3.917, 20.792], [6.94, 9.05, 18.92], [0.308, 7.416, 20.79], [10.485, 9.166, 22.604], [9.338, 7.416, 22.184], [1.535, 9.203, 18.977], [9.48, 10.201, 17.899], [7.03, 3.103, 13.426], [9.041, 3.082, 13.578], [7.456, 6.327, 15.089], [4.086, 3.913, 22.182], [8.087, 0.416, 20.599], [6.424, 7.409, 16.623], [8.043, 2.168, 22.558], [8.088, 7.415, 20.599], [10.226, 9.255, 16.311], [1.814, 5.712, 18.945], [6.674, 2.166, 21.083], [6.838, 5.562, 19.01], [6.894, 1.274, 14.228], [3.1, 5.696, 14.047], [2.837, 0.416, 20.595], [5.559, 0.416, 20.791], [9.34, 0.414, 22.182], [0.308, 0.416, 20.787], [1.422, 5.667, 21.078], [2.59, 7.542, 18.454], [5.234, 2.165, 22.608], [6.675, 9.165, 21.081], [7.754, 0.316, 18.377], [5.561, 7.415, 20.79], [9.337, 3.915, 22.185], [8.043, 9.168, 22.556], [7.757, 7.176, 18.285], [2.834, 3.916, 20.597], [10.484, 5.666, 22.606], [1.771, 1.724, 12.763], [1.532, 10.44, 16.558], [6.419, 8.173, 12.389], [0.005, 10.014, 12.358], [8.917, 10.189, 15.137], [4.679, 3.882, 13.724], [2.428, 7.292, 15.214], [8.055, 6.786, 12.971], [6.547, 9.101, 14.382], [1.571, 7.972, 10.451]]}, "structure_after_r2SCAN": {"cell_angstrom": [10.5, 10.5, 28.0], "elements": "O O O O O O O O O Si O O Si Si O Si Si Si O O O O O O O Si O O O O O Si O O O O O O O O O O Si Si Si O Si O O O Si O O O Si Si O O Si Si Si O Si O Si Si O O Si O Si Si O Hf O O O O O O O Hf Hf O O O Hf Hf O Hf O O O Hf Hf O Hf O O O Hf O O O O O O Hf O O O O Hf O O Hf O Hf Hf O O O O Hf O Hf O O O O O Hf O Hf Hf O Hf Hf O Hf O Hf O O Lu O Lu O O O Lu O O Lu", "tags": "1001000100101011101011011101100011011110001100100000001011101111101100002221211212211121211222111111121212112122211111221221121112222212212221221111111111", "positions_angstrom": [[1.422, 1.537, 10.607], [7.977, 2.748, 7.019], [0.426, 9.484, 7.601], [5.564, 6.616, 13.637], [2.584, 2.646, 5.892], [4.185, 0.449, 6.353], [9.515, 9.741, 5.415], [3.562, 9.279, 15.01], [2.039, 4.202, 7.918], [7.746, 1.691, 8.215], [1.067, 7.596, 16.807], [6.371, 1.012, 7.758], [2.504, 1.05, 9.584], [0.568, 9.525, 5.975], [6.983, 4.567, 14.626], [4.695, 6.382, 10.194], [2.807, 0.3, 15.323], [9.56, 9.828, 8.389], [5.191, 10.128, 10.832], [1.297, 8.131, 5.478], [8.641, 6.18, 10.223], [3.794, 7.817, 10.083], [8.597, 4.931, 5.778], [10.006, 9.388, 9.862], [7.685, 2.354, 9.658], [4.729, 1.261, 11.13], [0.085, 3.268, 6.39], [1.661, 5.977, 9.992], [4.317, 5.516, 11.521], [8.351, 9.051, 7.634], [9.152, 0.88, 8.219], [5.559, 10.349, 7.011], [4.011, 1.655, 9.726], [1.757, 10.552, 13.902], [2.138, 6.81, 7.653], [7.922, 9.482, 11.562], [2.811, 9.894, 9.681], [5.834, 2.461, 11.247], [10.095, 5.151, 12.209], [9.245, 4.48, 8.362], [2.243, 1.184, 8.044], [7.773, 6.522, 7.729], [10.131, 4.317, 13.621], [9.11, 6.324, 11.764], [9.147, 3.828, 6.853], [1.614, 5.299, 5.595], [7.306, 10.439, 14.865], [8.038, 7.598, 5.392], [1.598, 0.23, 5.642], [6.657, 4.666, 8.988], [1.607, 3.85, 6.4], [4.051, 5.562, 8.911], [10.165, 6.702, 6.758], [6.602, 9.758, 5.871], [6.794, 3.523, 10.326], [1.216, 6.734, 6.318], [9.741, 5.453, 14.741], [7.353, 4.27, 11.615], [4.369, 9.299, 9.654], [2.69, 1.112, 6.474], [4.536, 5.458, 13.145], [3.722, 1.286, 12.324], [9.44, 9.228, 11.403], [6.084, 7.112, 10.436], [1.094, 9.259, 13.206], [8.066, 5.465, 8.909], [1.134, 3.642, 13.739], [10.058, 7.7, 11.598], [8.619, 6.443, 6.356], [5.19, 9.317, 8.243], [2.451, 5.576, 8.666], [8.099, 9.102, 6.022], [5.516, 3.95, 20.595], [4.046, 7.451, 21.982], [2.751, 2.204, 22.357], [9.417, 6.108, 18.594], [5.193, 9.201, 22.408], [9.014, 7.64, 16.387], [3.447, 3.557, 16.888], [8.046, 3.952, 20.405], [7.39, 2.334, 18.526], [6.633, 5.701, 20.886], [1.382, 2.204, 20.882], [6.714, 10.474, 16.442], [1.612, 5.062, 16.086], [8.099, 5.345, 16.69], [1.383, 9.203, 20.88], [10.28, 5.872, 16.719], [10.444, 2.201, 22.409], [2.651, 0.306, 18.221], [3.758, 7.254, 16.675], [2.752, 9.206, 22.355], [2.75, 5.707, 22.356], [4.046, 0.451, 21.985], [8.336, 4.187, 18.336], [3.915, 0.531, 16.622], [1.884, 3.92, 17.999], [2.118, 8.381, 12.35], [1.7, 2.052, 18.725], [2.842, 1.882, 14.772], [5.008, 8.983, 16.514], [2.796, 7.453, 20.398], [4.031, 9.165, 18.294], [5.191, 5.7, 22.408], [0.54, 8.378, 14.422], [8.001, 5.704, 22.362], [10.281, 3.916, 17.603], [2.964, 3.854, 15.004], [0.266, 3.953, 20.596], [6.913, 9.093, 18.738], [0.267, 7.453, 20.595], [10.445, 9.202, 22.408], [9.297, 7.452, 21.988], [1.505, 9.243, 18.785], [9.469, 10.318, 17.73], [7.039, 3.151, 13.366], [9.049, 3.122, 13.52], [7.481, 6.38, 14.99], [4.045, 3.95, 21.986], [8.046, 0.452, 20.403], [6.425, 7.455, 16.477], [8.002, 2.204, 22.363], [8.048, 7.451, 20.404], [10.22, 9.302, 16.199], [1.752, 5.77, 18.752], [6.634, 2.203, 20.888], [6.8, 5.594, 18.82], [6.904, 1.305, 14.098], [3.105, 5.713, 13.895], [2.796, 0.453, 20.399], [5.518, 0.453, 20.596], [9.299, 0.451, 21.986], [0.268, 0.452, 20.592], [1.381, 5.704, 20.882], [2.58, 7.589, 18.272], [5.193, 2.201, 22.412], [6.634, 9.202, 20.885], [7.729, 0.366, 18.217], [5.52, 7.451, 20.595], [9.296, 3.952, 21.989], [8.002, 9.205, 22.361], [7.743, 7.211, 18.144], [2.794, 3.953, 20.401], [10.443, 5.703, 22.41], [1.722, 1.797, 12.69], [1.534, 10.481, 16.405], [6.396, 8.236, 12.306], [-0.005, 10.08, 12.292], [8.911, 10.188, 14.975], [4.726, 3.911, 13.651], [2.417, 7.319, 15.043], [8.05, 6.837, 12.893], [6.501, 9.155, 14.27], [1.549, 7.989, 10.374]]}, "run_times": ["melt and quench of 2 cells with the learned potential PET-MAD, 64 runs (154 atoms): 1,735 to 4,875 s each on 4 vCPUs (AMD EPYC, Intel Xeon).", "r²SCAN relaxation, 128 runs (154 atoms): 93 to 988 s each on 16 vCPUs (AMD EPYC, Intel Xeon).", "HSE06 single point, 4 runs (154 atoms): 385 to 633 s each on 16 vCPUs (AMD EPYC, Intel Xeon)."]}